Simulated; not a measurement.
{"defect": "a vacancy of O", "passivant": "F", "place": "0.3 Å into the amorphous SiO₂ from interface 1, amorphous InGaZnO₄ under amorphous SiO₂", "stack": "amorphous SiO₂ on amorphous InGaZnO₄", "series": ["the passivants of one O vacancy (at O207, a vacancy of O) in a stack of amorphous SiO₂ on amorphous InGaZnO₄, by the passivant", "F at the O vacancy of amorphous SiO₂ in a stack of amorphous SiO₂ on amorphous InGaZnO₄, by its depth at interface 1, amorphous InGaZnO₄ under amorphous SiO₂"], "model": "The clean cell has 245 atoms and is 11.0 × 11.0 Å in the plane. It repeats 14 Å of amorphous InGaZnO₄ and 12 Å of amorphous SiO₂, with no vacuum. The periodic stack has 14 Å of amorphous InGaZnO₄ and 12 Å of amorphous SiO₂, with two abrupt interfaces and no hydrogen. Both glasses were melted and quenched together, with walls to keep their cations from mixing, on the learned potential NEP89, and then annealed on the learned potential PET-MAD, while a restraint kept the layers from polarising along the normal. This one was chosen from 8 that r²SCAN relaxed, by their energies, gaps, built-in fields and odd coordinations. r²SCAN aged it by keeping whichever of 644 local disturbances lowered it, and relaxed its atoms and its period at a fixed area. The disorder of so small a cell leaves a built-in field of about 0.6 V/nm in the amorphous SiO₂, in r²SCAN. It is one model of many possible local structures.", "method": "Plane-wave PAW DFT in our DFT code, with waves that fade out about a cutoff of 510 eV and end at 561, the one k-point (¼, ¼, ¼) and 0.01 eV of Gaussian smearing. The meta-GGA r²SCAN and the screened hybrid HSE06 each relaxed all the atoms, at a fixed lattice. The learned potential PET-MAD, which knows no charge, relaxed 90 starts of the bare defect and 48 with the passivant, and proposed their forms. Rough neutral single points, and then the relaxed states' orbitals, suggested which charges could be stable with the Fermi level between about -0.4 and 4.2 eV on HSE06's scale below. No charge past ±4 was tried, nor past ±2 in a cell that differs from the clean one only by an O atom or an added H. r²SCAN relaxed the likeliest forms, and any that were built by rule, with the charge +2, +1 or 0 when bare and +1 or 0 with the passivant. In each charge that the bare defect or the passivated one held, it also relaxed any new form among the lowest two that another learned potential found from those forms and 32 or more distortions. For the bare and the passivated defect that search had two rounds, whose starts and forms are counted together, repeats included. The second had more and other distortions, and handed up to twice as many forms to r²SCAN. HSE06 relaxed the lowest of them, and further starts. Each charge's lowest state was then solved again with a free spin and a search for lower electronic states. A charge counts only if it stays at the defect, and its periodic images are removed by this study's own solution of Komsa and Pasquarello's model for layered dielectrics. The single points are only of the charges that HSE06 holds. So small a cell can't show a shallow level. A layer's band edges are calculated apart, in the same functional on a k-mesh, and lined up by the potential at its inner atoms. They are the bulk material's, and lack a thin layer's confinement, though a monolayer's are those of the lone sheet. A crystal's have r²SCAN's shift from spin–orbit coupling, which nothing else has, and a glass's lie in the tails of its bands. No energy has vibrations or temperature.", "known_errors": "Against 10 measured activation energies of H₂'s reaction with dangling bonds and of the H's loss, with zero-point terms, HSE06 was 0.35 eV off on average (16% of their size). That missed our marks, but beat predicting no change between like cases. The others' mean misses were: HISS 0.36 eV (17%), r²SCAN 0.39 eV (18%). At the Si and Ge of a channel, its barriers counted from H₂ in the gas were on average 0.33 eV too low (21%), and its energies to free an H atom 0.48 eV too high (18%). Some of the measured barriers count from H₂ dissolved in the oxide, which could move that first error by 0.1 eV (6%) either way. Those are all in Si, SiGe, SiC or SiO₂, and no other material's, passivant's or step's energy was checked. r²SCAN's anharmonic X–H stretches were on average 2.6% from 12 measured ones, some of them on free surfaces. That failed our check, as it did no better between like cases than predicting no change. Against 10 measured levels of dangling bonds at Si and SiC under SiO₂, HSE06 was 0.58 eV off on average (28% of the gap). That failed our check, as it did no better between like cases than predicting no change. On Si its +1/0 levels were on average 0.31 eV too low (28%), and its 0/−1 levels 0.13 eV too high (12%). On SiC those of a C adatom over a second-layer C, which may not be the measured centre, were 2.01 eV too high (62%). Against 46 measured levels of main-group defects in bulk crystals, placed in the middle of such stacks' channels, HSE06 gave a value for 43, and was 0.13 eV off on average (7% of the gap). That missed our marks, but beat predicting no change between like cases. Against 24 measured levels of transition metals placed likewise, HSE06 was 0.18 eV off on average (13% of the gap). That passed our check. Against 9 measured levels in insulators, which are less surely assigned, HSE06 gave a value for 7, and was 0.54 eV off on average (8% of the insulator's calculated gap), mostly too low. That missed our marks, but beat predicting no change between like cases. Against 36 measured valence offsets at insulators, HSE06 was 0.73 eV off on average (36% of their size), mostly too low. That missed our marks, but beat predicting no change between like cases. HSE06's isotropic hyperfine couplings were a median of 22% from 9 measured ones. That missed our marks, but beat predicting no change between like cases. This stack's HSE06 barrier for holes from amorphous InGaZnO₄ into amorphous SiO₂, as a mean over its interfaces, is 0.81 eV (51%) under one laboratory's measurement. A 4×4 k-mesh moved r²SCAN's formation energies of seven defects by up to 0.03 eV (about 1%) in a stack on Si that is 12 Å wide, and a Si vacancy's by 0.18 eV (about 5%) in one of 11 Å. The search for forms had one round unless the method says two, and it can miss a lower one, above all in a glass. After one round, a harder search put some charge over 0.1 eV lower in r²SCAN in 18 of 70 random defects, by 0.55 eV on average (19% of those formation energies) and up to 1.3. After two, a third round did so in 8 of 50 others, by 0.47 eV on average (23% of those formation energies) and up to 1.0. A state with fewer than two unpaired electrons had our DFT code's light search for lower electronic states, and its standard one lowered none of 180 such states. In 139 defects, VASP's r²SCAN levels on the same structures differed by 0.02 eV on average (0.8% of the first layer's HSE06 gap). In 73 cases drawn at random, a wider search from another seed found a passivated form over 0.1 eV lower in r²SCAN for 21, by up to 3.44 eV (74% of its binding energy). In 69 cases, VASP's r²SCAN binding energy on the same structures differed by 0.03 eV on average (0.5%).", "notes": ["The lone interstitial: In HSE06's charge −1 it brings the new bonds In21–O82 and Si166–F246. Charge +1 is lower in part of the gap, with holes in a new bond between two of the stack's anions beside the F.", "Bare: In r²SCAN charge +2 lies 1.06 eV lower, by its relaxation alone, once the defect has moved to a site nearby, which isn't counted here.", "Bare: The defect may have further levels in its own layer's wider gap, since a charge whose orbital lies in the bands of amorphous InGaZnO₄ can't be kept on it here.", "Bare: At a level outside the gap of amorphous InGaZnO₄, one of the two charges would in time give its carrier to those bands. It stays at the defect here, since this thin cell's gap is wider or its own atoms hold it.", "With the passivant: Other charges were tried only in r²SCAN, which gave none that HSE06 took up. This cell can't show a shallow level.", "With the passivant: The defect may have further levels in its own layer's wider gap, since a charge whose orbital lies in the bands of amorphous InGaZnO₄ can't be kept on it here."], "conventions": "Edges, levels and orbitals count from each functional's own valence edge of amorphous InGaZnO₄, where that layer comes nearest to the bare defect, though a lone interstitial inside that layer counts from the edge at its own place. A built-in field makes that edge vary with depth, which moves any energy that changes the charge. A binding energy is what it takes to remove the passivant, and a reaction energy is negative where passivation gives energy off. An energy at an edge or at mid-gap has the Fermi level there in amorphous InGaZnO₄, and each defect in its lowest held charge. Atoms keep their numbers in the clean stack, added ones follow those, and z runs across the layers. Each near atom is at its periodic image nearest the defect, so a bond may cross the cell's edge. An IAO charge is an atom's charge in our DFT code's intrinsic atomic orbitals.", "band_edges_eV": {"HSE06": {"amorphous InGaZnO₄": {"valence": 0.0, "conduction": 2.62}, "amorphous SiO₂": {"valence": -0.4, "conduction": 7.07}}, "HISS": {"amorphous InGaZnO₄": {"valence": 0.0, "conduction": 3.55}, "amorphous SiO₂": {"valence": -0.53, "conduction": 8.01}}, "TASK": {"amorphous InGaZnO₄": {"valence": 0.0, "conduction": 2.47}, "amorphous SiO₂": {"valence": -0.6, "conduction": 7.9}}, "r²SCAN": {"amorphous InGaZnO₄": {"valence": 0.0, "conduction": 1.51}, "amorphous SiO₂": {"valence": -0.42, "conduction": 5.95}}}, "binding_energy_eV": {"against a free F atom": {"with both in charge +1": {"HSE06": 6.52, "HISS": 6.78, "r²SCAN": 6.71}, "at the valence edge": {"HSE06": 3.52, "HISS": 3.15, "r²SCAN": 4.82}, "at mid-gap": {"HSE06": 4.84, "HISS": 4.93, "r²SCAN": 5.57}, "at the conduction edge": {"HSE06": 6.15, "HISS": 6.24, "r²SCAN": 6.33}}, "against interstitial F, as found at one place 3.8 Å into the amorphous SiO₂": {"at the valence edge, with that as the fluoride ion": {"HSE06": 3.34, "r²SCAN": 3.38}, "at mid-gap, with that as the fluoride ion": {"HSE06": 3.34, "r²SCAN": 3.38}, "at the conduction edge, with that as the fluoride ion": {"HSE06": 3.34, "r²SCAN": 3.38}, "at the valence edge, with that in its lowest charge, which in HSE06 is +1": {"HSE06": 1.94, "r²SCAN": 3.38}}}, "reaction_energy_at_mid-gap_eV": {"exchanging atoms with F₂ molecules": {"HSE06": -4.06, "HISS": -4.28, "r²SCAN": -4.72}, "from HF, giving off 1/2 H₂": {"r²SCAN": -1.9}}, "effect on the gap of amorphous InGaZnO₄": {"bare, it has the charge +2 across the gap, as a fixed charge or an ionised donor; with the passivant, it has the charge +1 across the gap, as a fixed charge or an ionised donor": ["HSE06", "r²SCAN"], "bare, it has a deep level in the gap; with the passivant, it has the charge +1 across the gap, as a fixed charge or an ionised donor": ["HISS"]}, "lowest_held_charges_as_the_Fermi_level_rises_through_that_gap": {"bare": {"HSE06": ["+2"], "HISS": ["+2", "0"], "TASK": ["+2", "0"], "r²SCAN": ["+2"]}, "passivated": {"HSE06": ["+1"], "HISS": ["+1"], "r²SCAN": ["+1"]}}, "charge_transition_levels_eV": {"bare": {"+2/+1, which are never the lowest together in HSE06": {"HSE06": 2.99, "HISS": 3.62, "TASK": 2.24, "r²SCAN": 1.89}, "+2/0": {"HSE06": 2.69, "HISS": 3.32, "TASK": 1.91, "r²SCAN": 1.68}, "+1/0, which are never the lowest together in HSE06": {"HSE06": 2.39, "HISS": 3.02, "TASK": 1.57, "r²SCAN": 1.47}}, "passivated": "No deep level was found."}, "agreement_of_the_functionals": {"spread_of_the_binding_energy_at_mid-gap": "0.73 eV, or 15% of HSE06's binding energy", "all_give_the_reaction_with_the_elements_one_sign": true, "all_give_one_effect_on_the_gap": false}, "bare_at_mid-gap_in_HSE06": [{"charge": "+2", "net_spin_moment_mu_B": 0, "atoms": [{"atom": "Si151", "bonds_angstrom": {"O184": 1.547, "O244": 1.551, "O230": 1.57}, "bond_angles_degrees": [114.9, 120.4, 124.0], "iao_charge": 1.82, "iao_charge_in_the_clean_stack": 1.76}, {"atom": "Zn53", "bonds_angstrom": {"O83": 1.908, "O243": 1.942, "O85": 1.995, "O196": 2.023}, "bond_angles_degrees": [79.5, 85.9, 109.1, 112.4, 126.9, 143.0], "iao_charge": 1.53, "iao_charge_in_the_clean_stack": 1.53}, {"atom": "In28", "bonds_angstrom": {"O131": 1.981, "O196": 2.074, "O223": 2.173, "O127": 2.199, "O136": 2.221}, "iao_charge": 1.29, "iao_charge_in_the_clean_stack": 1.3}, {"atom": "In25", "bonds_angstrom": {"O83": 2.005, "O202": 2.092, "O123": 2.096, "O188": 2.132, "O203": 2.169}, "iao_charge": 1.25, "iao_charge_in_the_clean_stack": 1.19}, {"atom": "O184", "bonds_angstrom": {"Si151": 1.547, "Zn52": 1.99}, "bond_angles_degrees": [118.2], "iao_charge": -0.98, "iao_charge_in_the_clean_stack": -1.01}, {"atom": "In26", "bonds_angstrom": {"O226": 2.003, "O220": 2.021, "O136": 2.099, "O79": 2.127, "O234": 2.484}, "iao_charge": 1.24, "iao_charge_in_the_clean_stack": 1.23}, {"atom": "O196", "bonds_angstrom": {"Ga18": 1.866, "Zn53": 2.023, "In28": 2.074}, "bond_angles_degrees": [94.5, 109.3, 139.7], "iao_charge": -0.95, "iao_charge_in_the_clean_stack": -0.86}], "distances_across_the_defect_angstrom": {"Zn53–In28": 3.34, "Si151–Zn53": 3.67, "Si151–In28": 4.81}, "new_bonds_angstrom": {"In26–O234": 2.48, "In28–O127": 2.2, "Zn53–O196": 2.02}, "broken_bonds_angstrom": {"In25–O184": 2.98, "In26–O196": 3.21}, "largest_move_of_a_host_atom_angstrom": {"within 5 Å": 0.93, "beyond": 0.34}, "included_correction_for_periodic_images_eV": 0.3}], "passivated_in_HSE06": [{"charge": "+1", "net_spin_moment_mu_B": 0, "atoms": [{"atom": "F246", "bonds_angstrom": {"Si151": 1.652, "Zn53": 2.125}, "bond_angles_degrees": [114.7], "iao_charge": -0.54}], "new_bonds_angstrom": {"In28–O127": 2.28, "Zn53–F246": 2.12, "Si151–F246": 1.65}, "largest_move_of_a_host_atom_angstrom": {"within 5 Å": 0.58, "beyond": 0.18}, "included_correction_for_periodic_images_eV": 0.09, "near_atoms_angstrom": {"F246": [0.0, 0.0, 0.0], "Si151": [-1.44, -0.11, 0.81], "Zn53": [-0.06, 1.21, -1.75], "O230": [-1.07, -1.13, 1.98], "O244": [-1.65, 1.39, 1.3], "O184": [-2.58, -0.54, -0.23], "In28": [2.67, -0.53, -0.33], "O131": [2.18, -0.73, 1.58], "O64": [-0.8, -2.59, -0.8], "O196": [1.6, -0.94, -2.16], "O83": [-0.91, -0.18, -2.7], "O243": [-0.43, 2.75, -0.66], "Ga18": [-0.05, -1.78, -2.33], "Si174": [-0.98, 2.8, 0.86], "O223": [2.63, 1.58, -0.91], "O116": [0.27, 3.08, 1.81], "Zn52": [-2.8, -2.47, -0.52]}}], "higher_forms_with_the_passivant": {"charge +1": {"HSE06": [{"eV_higher": 0.19, "net_spin_moment_mu_B": 0, "new_bonds_angstrom": {"In28–O212": 2.22, "Zn53–F246": 2.11, "Si151–F246": 1.66}, "broken_bonds_angstrom": {"In28–O223": 3.03}}], "r²SCAN": [{"eV_higher": 0.18, "net_spin_moment_mu_B": 0, "new_bonds_angstrom": {"In28–O212": 2.25, "Zn53–F246": 2.1, "Si151–F246": 1.67}, "broken_bonds_angstrom": {"In28–O223": 2.94}}]}}, "charges_tried_and_not_held_with_the_passivant": {"r²SCAN": {"0": "an electron lay in the stack's own empty states, wholly or in part"}}, "run_times": ["r²SCAN relaxation in our DFT code, 59 runs (244 to 246 atoms): 80 to 1,018 s each on 16 vCPUs (AMD EPYC, Intel Xeon).", "search of the defect's forms with the learned potential PET-MAD, 6 runs (244 to 246 atoms): 230 to 809 s each on 16 vCPUs (AMD EPYC).", "r²SCAN single point with a search for lower states in our DFT code, 9 runs (244 to 246 atoms): 123 to 567 s each on 16 vCPUs (AMD EPYC, Intel Xeon).", "r²SCAN rough single points on the proposed forms in our DFT code, 13 runs (244 to 246 atoms): 39 to 169 s each on 16 vCPUs (AMD EPYC).", "relaxations with a learned potential, and not DFT, 13 runs (244 to 246 atoms): 6 to 17 s each on one shared H100.", "HSE06 relaxation in our DFT code, 8 runs (244 to 246 atoms): 20 to 31 s each on one H200.", "HSE06 single point with a search for lower states in our DFT code, 8 runs (244 to 246 atoms): 34 to 73 s each on one H200.", "HSE06 relaxation in our DFT code, 4 runs (244 to 246 atoms): 17 to 69 s each on one H100.", "HISS single point with a search for lower states in our DFT code, 5 runs (244 to 245 atoms): 54 to 74 s each on one H200.", "TASK single point with a search for lower states in our DFT code, 4 runs (244 to 245 atoms): 119 to 332 s each on 16 vCPUs (AMD EPYC)."]}